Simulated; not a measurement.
{"formula": "RbCu2Br2Cl", "space_group": "Cmcm", "property": "orbital make-up of the electronic states", "method": {"name": "r²SCAN+rVV10, with Löwdin's projections of the states", "program": "our DFT code", "known_error": "In our tests on 61 crystals, our DFT code and VASP agreed within 0.05 eV on a centre and 1 point on a share nine times in ten, but another choice of orbitals often changes a share by 10 to 60% of itself, and typically moves a centre by 0.1 eV, or by 0.3 for an early metal's d and 0.7 for a metal's p."}, "notes": ["Our DFT code projects the states on free atoms' orbitals, made orthogonal by Löwdin's method, and our own script averages over energy, so counts and shares are approximate.", "A shell's centre is the mean energy of the middle 80% of its filled states, over all its element's atoms, and its marks are the means around their 10% and 90% points. Its count includes its share of the bonds, so a formally empty shell has one too.", "Energies are from the valence-band top, and states are counted down to −12 eV, or −17 for Rb 4p, Br 4p and Cl 3p. A shell may have gaps between its marks, so its centre is a mean and needn't be a level. Weight in a distant band can pull a mark far out, and the centre too.", "The shares of the highest filled and the lowest empty state are means over any states that are degenerate with them. Those within 0.3 eV can differ, since a flatter band nearby can outweigh that state.", "These states are calculated without spin–orbit coupling, which would split Br 4p and Rb 4p.", "The remaining notes are on the crystal's structure and ground state.", "r²SCAN binds monovalent Cu in halides too weakly against divalent Cu and the metal, by 0.3 to 0.5 eV for each Cu atom in our tests against measurement. So it makes the real CuCl, CuBr and CuI unstable, and halides with less Cu too stable.", "r²SCAN+rVV10 puts Cu's and Ag's filled d levels too high, so such a compound's gap is typically 1 to 2 eV too narrow, and can close."], "caution": "Some of these results are doubtful; see the notes after them.", "values": {"filled_shells": {"Rb 4p": {"electrons_per_atom": 6.0, "centre_eV": -10.89, "lower_mark_eV": -10.9, "upper_mark_eV": -10.8}, "Cu 3d": {"electrons_per_atom": 9.9, "centre_eV": -1.01, "lower_mark_eV": -3.1, "upper_mark_eV": -0.2}, "Br 4p": {"electrons_per_atom": 5.6, "centre_eV": -3.42, "lower_mark_eV": -4.7, "upper_mark_eV": -1.0}, "Cl 3p": {"electrons_per_atom": 5.6, "centre_eV": -4.62, "lower_mark_eV": -5.7, "upper_mark_eV": -1.5}}, "shares_within_0.3_eV_of_the_valence_band_top_percent": {"Cu 3d": 78, "Br 4p": 12, "Cl 3p": 9, "the rest": 1}, "shares_within_0.3_eV_of_the_conduction_band_bottom_percent": {"Br 4p": 9, "Cl 3p": 3, "Cu 3d": 2, "the rest": 86}, "shares_of_the_highest_filled_state_percent": {"Cu 3d": 71, "Br 4p": 16, "Cl 3p": 13, "the rest": 1}, "shares_of_the_lowest_empty_state_percent": {"Br 4p": 7, "Cu 3d": 2, "Cl 3p": 2, "the rest": 89}}, "structure": {"cell": {"a": 9.926, "b": 12.252, "c": 5.146}, "sites": [["Rb", "4c", 0, 0.2054, 0.25], ["Cu", "8e", 0.3339, 0, 0], ["Br", "8g", 0.2102, 0.8679, 0.25], ["Cl", "4c", 0, 0.6039, 0.25]], "relaxed_in": "r²SCAN+rVV10", "starting_structure": "a calculated one from the Alexandria database"}, "ground_state": {"method": "r²SCAN+rVV10", "program": "our DFT code", "energy_above_hull_meV_per_atom": 28, "magnetic_order": "none"}, "notes_on_the_results": {"notes": ["The highest energy at which Rb 4p holds most of the states is −10.77 eV, and the next band begins 4.70 eV above that.", "The rest of the states lies in shells that aren't named, such as most elements' outer s, or in no orbital, as between the atoms. At the conduction-band bottom it is so large that the named shells are a poor description. Most metals' empty p shells aren't projected on, so their neighbours' counts and shares take in part of that weight."]}, "run_times": {"this_property": ["Our DFT code, r²SCAN+rVV10 single point with density of states (12 atoms, 80 k-points, 704-point k-mesh for the density of states): 24 s on 16 vCPUs (Intel Xeon)."]}}